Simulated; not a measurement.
{"formula": "CaZr(SO4)3", "space_group": "R3c", "property": "point defect", "of": {"defect": "Zr on Ca's site"}, "method": {"name": "r²SCAN supercell at one k-point, searched from several starting structures in PBEsol, corrected for its size, and set against HSE06's band edges", "program": "VASP 6.6.1, with our DFT code for the band edges and the permittivity, and pydefect 0.10.1 for the correction"}, "notes": ["Charges from +2 to 0 were calculated, in a supercell of 102 atoms whose images lie 9.4 Å apart. There, at one mean-value k-point, away from Γ, VASP relaxed ten defect structures with PBEsol, and then, with r²SCAN, the best at each charge that the defect held. A relaxation stops, often at its first step in the second functional, once it is predicted to gain under 4 meV more in the first or 8 meV in the second, and that gain is counted. One that runs out of steps may have up to 50 meV left. The size correction (after Kumagai and Oba) uses a static permittivity of 7.2 to 7.4 by axis.", "Where Zr has a partly filled d or f shell, its levels are less sure, since r²SCAN misplaces such a shell.", "Each charge's spin was chosen at a k-point that splits degenerate levels, and in PBEsol unless another came close there, so a higher one may be the true one. Only the nearest neighbours are listed, so longer bonds may be left out. HSE06 often makes so wide a gap too narrow, by a few tenths of an eV or, in the widest, by over 2 eV, so levels may lie further from one edge or both than is given, and one just inside the true gap may be missed. The edges' error also passes into the formation energies of charged states, and of those with a shallow or localised carrier.", "The remaining notes are on the crystal's structure and ground state.", "The gap in r²SCAN is typically 20 to 30% too narrow, by our tests."], "caution": "Some of these results are doubtful; see the notes after them.", "values": {"host_band_gap_eV": 5.9, "stable_charges": [2, 1], "further_charges_may_be_stable": true, "transition_levels": [{"charges": "+2/+1", "above_valence_band_eV": null, "below_conduction_band_eV": null}], "formation_energy_with_fermi_level_at_valence_band_top_eV": {"+2": -5.66, "+1": null}, "formation_energy_with_fermi_level_in_mid_gap_eV": 0.24, "growth_for_these_energies": {"favours_the_defect": "most", "chemical_potentials_from_elements_at_0_K_eV": {"Zr": -7.47, "Ca": -6.84}, "in_equilibrium_with": ["elemental S", "solid CaSO₄ from the Materials Project", "solid Zr(SO₄)₂ from the Materials Project", "solid ZrO₂ from the Materials Project"]}, "opposite_growth": {"chemical_potentials_from_elements_at_0_K_eV": {"Zr": -10.58, "Ca": -8.4}, "in_equilibrium_with": ["O₂ gas at 1000 K and 1 bar", "solid Zr(SO₄)₂ from the Materials Project", "solid CaS₂O₇ (structure by analogy)"], "adds_to_formation_energy_eV": 1.55}, "unpaired_electrons": {"+2": 0, "+1": 1}}, "structure": {"cell": {"a": 8.993, "c": 23.618}, "sites": [["Ca", "6a", 0, 0, -0.0044], ["Zr", "6a", 0, 0, 0.2075], ["S", "18b", 0.0682, 0.3731, 0.2728], ["O", "18b", 0.0283, 0.2073, 0.5582], ["O", "18b", 0.0747, 0.2132, 0.2585], ["O", "18b", 0.0958, 0.4373, 0.6237], ["O", "18b", 0.1906, 0.4527, 0.3218]], "relaxed_in": "r²SCAN", "starting_structure": "a calculated one from the Materials Project"}, "ground_state": {"method": "r²SCAN", "program": "our DFT code", "energy_above_hull_meV_per_atom": 2, "magnetic_order": "none"}, "notes_on_the_results": {"notes": ["Aligned by the mean electrostatic potential, HSE06's valence-band top lies 0.84 eV below r²SCAN's, and its conduction-band bottom 0.36 eV above r²SCAN's, whose gap is 4.70 eV with the supercell's settings. Unless it is said below, a deep level stays put while those edges move, so its depth changes by that edge's shift.", "It isn't known whether the defect can turn negative.", "At a charge of +2, it has 6 O at 2.08 Å, where Ca had 6 O at 2.29 Å. At a charge of +1 the defect has the localised electron. 86% of its orbital is on one Zr. The Zr's 6 bonds to O, of 2.08 Å, lengthen by between 0.06 and 0.12 Å.", "These energies put the crystal 2 meV per atom above its competing phases of other formulas, which is within the functional's error, so it is taken as level with them, which narrows the chemical potentials' range or fixes them.", "The following capture's numbers are only for information, and aren't settled, since the energy of one of its two charges isn't. At a charge of +1 the defect can capture a hole from the valence-band top, which frees 3.68 eV. The atoms then move, by 2.4 amu^½ Å in mass-weighted distance, and give 1.25 eV to phonons, so the emission peaks at 2.43 eV. Of that relaxation, 0.46 eV is the correction for the cell's size, mostly for the ions' polarisation beyond it. The motion and its forces are only those within the cell. By the forces that set off that motion, the phonons' mean energy is 105 meV, and so the Huang–Rhys factor is 12. That makes the band 0.85 eV wide at half its height in the cold, and 0.87 eV at 300 K. The two states' parabolas cross 1.2 eV up, which is the classical barrier to capture without light. Any error in HSE06's gap passes into these energies.", "These further numbers aren't settled. A state at a charge of 0 isn't counted, since this method can't put a further, loosely held electron on the same footing as the trapped first one. If it is counted, then by r²SCAN's own states, at +2, +1 and 0, without the trapped one, (+1/0) lies 0.02 eV inside the conduction band. A carrier in a wide orbital is counted from its band edge there, and moves with it from r²SCAN to HSE06. The energy of so spread an electron depends on the cell. At its one k-point, the perfect crystal's lowest empty level lies 0.03 eV above the conduction-band bottom.", "At a charge of +1 the electron settles deeply on Zr, whose empty d levels r²SCAN may put far too low, so that charge's energy and levels aren't settled. Whether a charge more negative than +1 is stable isn't known, since that turns on an energy that this method can't give.", "These numbers aren't settled, and are only for information. With the Fermi level at the valence-band top, the formation energy came out at −1.99 eV at a charge of +1 and 3.67 eV or less at 0. A bound isn't a run's energy, but that of the next charge with a weakly bound carrier added. A localised carrier's energy is from an orbital of the distorted cell without it, and moves with its band edge from r²SCAN to HSE06. Counted from the valence-band top, the runs put the level (+2/+1) at 3.68 eV.", "O₂ is taken as no richer than at 1000 K and 1 bar, and all else is at 0 K. With the Fermi level less than 2.83 eV above the valence-band top its energy is below zero, so it would form until it had pushed the Fermi level back."], "on_the_method": {"known_error": "This sort of defect wasn't checked systematically, but donors' levels deeper than 0.1 eV were 0.4 eV from measured ones on average, and anion vacancies' 0.6 eV; formation energies were 0.5 eV off for Schottky and Frenkel pairs, nearly all in halides, and a like calculation of neutral oxygen vacancies was 0.8 eV off."}}, "run_times": {"this_property": ["Our DFT code, r²SCAN single point (34 atoms, 16 k-points): 9 s on 4 vCPUs (AMD EPYC).", "Our DFT code, HSE06 single point (34 atoms, 16 k-points): 2.1 min on 16 vCPUs (Intel Xeon).", "Our DFT code, r²SCAN single point with band energies (34 atoms, 50 k-points, bands at 4 k-points): 22 s on 16 vCPUs (Intel Xeon).", "Our DFT code, r²SCAN DFPT Γ-point phonons, permittivity and Born charges with their ground state (34 atoms, 16 k-points, further k-points of its own for the field's response): 83 s on 16 vCPUs (AMD EPYC).", "pydefect, finite-size charge corrections, 15 runs: 2 to 10 s each on 4 vCPUs (AMD EPYC), summing to 52 s.", "Its runs, timed or not, include those on the perfect crystal, and any on an element, but not those behind its hull of competing phases."]}}